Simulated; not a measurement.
{"material": "amorphous SiO₂/largely crystalline HfO₂ with an oxide layer of 50% Nb and 50% Tm, at 10.9×10¹⁴ cations/cm²", "family": "thinner and thicker dipole layers between amorphous silica and largely crystalline hafnia", "design": {"dopant": "Nb", "codopant": "Tm", "share": 50, "cations": 12}, "added_cations_1e14_per_cm2": {"Nb": 5.44, "Tm": 5.44}, "method": "Learned potentials made this structure. NEP89 quenched the two films, and PET-MAD relaxed them, and then, with every mass set to 25 u, melted the middle of the stack at 5000 K, held it at 3200 K for 4.5 ps, cooled it to 1400 K in 9 ps and then to 100 K, and relaxed it. r²SCAN in our DFT code at 500 eV (PAW, Γ point, dipole correction) then relaxed it for up to 12 steps, towards 0.12 eV/Å. Atoms tagged 0 stayed where the potentials put them, and those tagged 2 moved as one body. The undoped stacks' and crystalline oxides' values were calculated beforehand in our DFT code, with the same PAW files. A threshold shift is the vacuum step of a blank, which is the same stack with a layer of HfO₂, less this stack's. The learned potential is poor for open 4f shells, so it melted Lu in place of Tm, and only the DFT relaxation tells the two apart. There Tm is trivalent, with its 4f electrons held in the core, so their levels are left out of the gap. The blank's layer has as many cations as this one. What HSE06 adds to the blank is taken from a blank with eight. No cell was tested for whether bonds still join the silica to the hafnia.", "check_against_measurements": "At this dose the method failed its check. With La, Al and Y, mean shifts from the blank were 0.37 V off, where predicting no shift gives 0.29, though the three came out in the measured order. From the stack with no layer, which wasn't the check's zero, they were 0.20 V off. The measured values were interpolated or scaled from other doses, and the other elements and quantities are unchecked at this one. No measured shift was compared for Nb. No measured shift was compared for Tm.", "limits": "There is no silicon channel, gate metal or fixed charge, and the layer was put at the interface by hand. The potentials have no explicit long-range electrostatics. PET-MAD's energies favour large dipoles more than r²SCAN's do, so it probably exaggerates differences between layers. The slab's free faces can set its gap. The melt's height is fixed by an assumed volume for each oxide, which the added thickness mostly repeats.", "note": "This is one small glass. Its step scatters from glass to glass by 0.6 to 1.2 V, depending on the layer, so only the mean of many is a prediction. A state's shares are as our DFT code divides it among the atoms, and another division would give other shares.", "caution": "Some of these results are doubtful; see the notes after them.", "zero_of_the_shifts": "The blank only adds HfO₂ to HfO₂, which should shift nothing, yet its vacuum step lies 0.41 ± 0.05 V from that of the stack with no layer, for an unknown cause. So the zero of these shifts is unsure by about that much, and those from the blank were mostly more negative than the measured ones. This layer's mean shift is negative from the blank and positive from the stack with no layer, so the calculation doesn't show which way it moves a threshold.", "threshold_shift_of_all_cells_V": {"mean": -0.107, "standard_error": 0.078, "cells": 128, "mean_from_the_stack_with_no_layer": 0.303}, "r2SCAN": {"vacuum_step_hafnia_less_silica_eV": -2.007, "slab_gap_eV": 2.73, "highest_filled_state_shares": {"Si": 0.04, "O": 0.95, "Hf": 0.0, "Nb": 0.0, "Tm": 0.01}, "lowest_empty_state_shares": {"Si": 0.0, "O": 0.32, "Hf": 0.04, "Nb": 0.63, "Tm": 0.01}, "threshold_shift_V": 0.643, "largest_force_left_eV_per_angstrom": 0.113, "dopants": {"Nb": {"effective_coordination_number": 4.83, "oxygen_bond_angstrom": 1.926, "share_of_its_oxygens_on_Si": 0.11, "share_of_its_oxygens_on_Hf": 0.61}, "Tm": {"effective_coordination_number": 5.26, "oxygen_bond_angstrom": 2.216, "share_of_its_oxygens_on_Si": 0.25, "share_of_its_oxygens_on_Hf": 0.46}}, "Si_O_Si_bridges": 44, "oxygens_on_one_Si": 8, "O_O_bonds": 0}, "structure_from_the_learned_potentials": {"cell_angstrom": [10.5, 10.5, 31.0], "elements": "Si O O O O Si Si O O O Si O Si O O Si Si O Si Si O O O O O O O Si O O Si O O O O O O O Si O Si Si O O Si O Si O O O O Si O O O O Si O O O Si O O Si O O Si O O Si Si Si O O O O Hf O O Hf Hf O O O O O Hf O O O O O Hf O O O Hf O O O O O O Hf O O Hf Hf Hf O O O O O Hf O O Hf Hf Hf O O Hf O O Hf O O O O Hf Hf O O Hf O Hf O Hf Hf O Hf Hf O O O O O O O O O Nb O Nb O O O O Tm Nb Tm O Tm Tm O O O Nb O O Nb O O O Tm Nb Tm O O", "tags": "111110100100100011010101010011010011110010011010100100100001111001011011112111211211121112121122212211112122121221111112222221212122112222122222111111111111111111111111111111111111", "positions_angstrom": [[8.953, 4.592, 11.658], [5.922, 5.996, 10.898], [1.726, 5.878, 13.043], [7.892, 9.859, 12.425], [5.44, 3.109, 19.835], [1.683, 9.349, 5.964], [9.125, 6.9, 9.667], [3.358, 4.165, 8.56], [4.925, 0.256, 5.722], [8.252, 8.084, 10.403], [9.61, 0.079, 6.149], [5.833, 0.377, 8.189], [4.971, 2.06, 11.028], [0.012, 7.313, 8.841], [5.95, 8.423, 5.393], [5.747, 9.278, 8.459], [8.026, 2.153, 10.043], [10.148, 6.081, 14.491], [7.364, 8.308, 6.237], [5.939, 4.863, 12.04], [2.105, 6.207, 7.808], [2.222, 5.733, 16.275], [8.967, 1.576, 5.971], [0.923, 2.242, 17.335], [4.511, 8.769, 7.513], [5.356, 8.638, 9.883], [7.072, 8.589, 7.82], [4.584, 9.181, 5.919], [8.92, 1.032, 10.786], [3.63, 7.287, 11.772], [1.116, 0.447, 8.27], [5.036, 3.588, 11.676], [8.209, 4.13, 6.661], [3.106, 8.949, 5.241], [10.468, 10.007, 18.386], [10.121, 4.197, 12.71], [6.459, 2.0, 10.334], [4.829, 0.909, 12.106], [8.014, 2.541, 6.893], [8.266, 6.064, 8.561], [7.578, 8.364, 11.896], [0.682, 6.831, 7.436], [0.907, 7.991, 6.358], [9.233, 1.415, 13.522], [4.85, 7.217, 10.61], [1.533, 2.036, 8.254], [9.1, 0.43, 12.285], [8.243, 2.182, 8.465], [1.846, 5.501, 10.51], [2.145, 10.183, 7.276], [6.48, 2.259, 6.485], [1.296, 9.609, 11.267], [10.131, 0.107, 7.706], [10.202, 5.732, 6.78], [7.511, 4.635, 12.454], [7.892, 6.78, 6.068], [8.597, 5.654, 7.011], [3.987, 2.076, 7.294], [8.492, 9.428, 5.829], [9.487, 5.907, 10.891], [0.583, 4.962, 13.795], [3.942, 6.502, 9.441], [8.698, 3.536, 10.502], [5.31, 1.259, 6.926], [0.48, 10.253, 5.27], [3.742, 2.022, 9.903], [3.064, 2.584, 8.493], [1.263, 10.302, 9.795], [1.181, 7.955, 11.309], [2.675, 5.5, 9.128], [2.105, 6.654, 11.661], [8.949, 7.12, 14.334], [0.437, 4.569, 18.32], [3.329, 2.915, 16.289], [1.935, 9.398, 23.945], [0.11, 5.575, 22.079], [9.628, 8.784, 16.916], [3.767, 8.113, 21.501], [8.934, 9.398, 23.943], [9.056, 5.059, 17.753], [1.992, 7.065, 21.636], [3.685, 9.072, 25.758], [0.174, 8.141, 21.892], [3.754, 5.617, 22.118], [8.946, 8.476, 20.125], [1.931, 1.426, 23.743], [0.265, 4.317, 20.394], [3.761, 2.873, 21.826], [3.502, 4.359, 18.319], [5.434, 4.147, 23.944], [0.151, 2.802, 21.843], [8.935, 4.15, 23.947], [5.437, 7.011, 21.681], [1.956, 3.133, 20.156], [3.684, 1.38, 25.698], [0.183, 6.632, 25.708], [3.686, 0.011, 24.227], [8.985, 5.684, 20.018], [7.185, 6.63, 25.703], [1.936, 4.15, 23.942], [9.567, 8.528, 14.862], [7.164, 0.329, 22.157], [3.666, 0.36, 21.97], [5.375, 1.65, 21.576], [0.187, 3.82, 25.757], [8.764, 0.374, 20.224], [5.434, 7.926, 25.334], [0.183, 0.013, 24.228], [7.145, 4.355, 20.322], [7.183, 3.821, 25.759], [8.876, 3.239, 19.999], [0.184, 9.074, 25.757], [8.932, 1.427, 23.747], [5.308, 5.76, 20.063], [3.62, 4.363, 20.399], [7.012, 5.163, 18.291], [8.914, 3.744, 16.371], [8.884, 1.835, 21.618], [8.984, 6.944, 21.62], [8.934, 7.927, 25.334], [8.936, 6.678, 23.749], [3.686, 6.63, 25.706], [5.434, 2.675, 25.333], [5.432, 1.426, 23.747], [0.184, 1.38, 25.7], [1.98, 1.698, 21.614], [7.182, 9.072, 25.758], [7.69, 6.495, 15.183], [5.432, 6.674, 23.75], [1.697, 0.427, 20.046], [8.934, 2.675, 25.333], [1.933, 7.928, 25.337], [5.922, 1.059, 17.314], [7.186, 5.596, 21.984], [0.185, 5.265, 24.234], [5.435, 9.397, 23.941], [3.685, 5.264, 24.232], [7.185, 1.379, 25.704], [5.806, 7.027, 18.313], [7.185, 5.262, 24.232], [1.933, 6.678, 23.752], [1.934, 2.675, 25.329], [7.186, 0.013, 24.23], [3.684, 3.821, 25.757], [8.554, 0.062, 16.325], [6.113, 8.151, 19.965], [5.674, 0.151, 20.144], [0.973, 3.83, 14.885], [5.981, 8.182, 12.144], [6.055, 3.91, 15.839], [5.853, 9.879, 14.868], [3.097, 0.036, 17.781], [2.078, 4.056, 16.998], [1.658, 8.433, 20.005], [0.196, 9.581, 20.448], [2.443, 9.947, 12.342], [9.379, 6.924, 17.288], [5.07, 6.564, 16.337], [5.3, 5.46, 13.447], [9.974, 2.28, 15.31], [1.39, 0.435, 17.348], [1.209, 9.414, 14.235], [1.122, 8.802, 16.506], [3.61, 9.575, 19.818], [2.992, 7.671, 16.453], [7.266, 8.215, 22.06], [3.149, 8.696, 14.62], [6.962, 8.555, 17.439], [7.298, 9.602, 20.659], [7.101, 2.846, 21.791], [10.488, 10.019, 12.201], [6.059, 5.548, 15.141], [8.394, 7.327, 12.856], [0.164, 0.249, 22.036], [4.051, 7.939, 18.322], [5.077, 2.985, 17.502], [6.715, 10.182, 16.429], [4.55, 9.57, 13.08], [0.98, 0.601, 15.449], [1.96, 5.654, 20.282]]}, "structure_after_r2SCAN": {"cell_angstrom": [10.5, 10.5, 31.0], "elements": "Si O O O O Si Si O O O Si O Si O O Si Si O Si Si O O O O O O O Si O O Si O O O O O O O Si O Si Si O O Si O Si O O O O Si O O O O Si O O O Si O O Si O O Si O O Si Si Si O O O O Hf O O Hf Hf O O O O O Hf O O O O O Hf O O O Hf O O O O O O Hf O O Hf Hf Hf O O O O O Hf O O Hf Hf Hf O O Hf O O Hf O O O O Hf Hf O O Hf O Hf O Hf Hf O Hf Hf O O O O O O O O O Nb O Nb O O O O Tm Nb Tm O Tm Tm O O O Nb O O Nb O O O Tm Nb Tm O O", "tags": "111110100100100011010101010011010011110010011010100100100001111001011011112111211211121112121122212211112122121221111112222221212122112222122222111111111111111111111111111111111111", "positions_angstrom": [[8.927, 4.62, 11.707], [5.919, 6.027, 10.827], [1.735, 6.001, 13.006], [7.902, 9.881, 12.423], [5.503, 3.718, 19.663], [1.683, 9.349, 5.964], [9.126, 6.898, 9.662], [3.358, 4.165, 8.56], [4.925, 0.256, 5.722], [8.258, 8.091, 10.388], [9.61, 0.079, 6.149], [5.833, 0.377, 8.189], [4.964, 2.155, 11.003], [0.012, 7.313, 8.841], [5.95, 8.423, 5.393], [5.747, 9.278, 8.459], [8.023, 2.181, 10.034], [10.257, 6.397, 14.552], [7.364, 8.308, 6.237], [5.885, 4.932, 12.007], [2.105, 6.207, 7.808], [2.279, 6.087, 16.077], [8.967, 1.576, 5.971], [0.889, 2.624, 17.193], [4.511, 8.769, 7.513], [5.356, 8.668, 9.898], [7.072, 8.589, 7.82], [4.584, 9.181, 5.919], [8.829, 0.934, 10.659], [3.632, 7.368, 11.719], [1.116, 0.447, 8.27], [4.951, 3.67, 11.683], [8.209, 4.13, 6.661], [3.106, 8.949, 5.241], [10.476, 10.503, 18.217], [10.02, 4.372, 12.9], [6.446, 2.182, 10.305], [4.879, 0.989, 12.064], [8.014, 2.541, 6.893], [8.266, 6.064, 8.561], [7.612, 8.386, 11.886], [0.682, 6.831, 7.436], [0.907, 7.991, 6.358], [9.192, 1.574, 13.319], [4.838, 7.233, 10.557], [1.533, 2.036, 8.254], [9.072, 0.468, 12.19], [8.243, 2.182, 8.465], [1.855, 5.542, 10.512], [2.145, 10.183, 7.276], [6.48, 2.259, 6.485], [1.286, 9.655, 11.23], [10.131, 0.107, 7.706], [10.202, 5.732, 6.78], [7.448, 4.677, 12.422], [7.892, 6.78, 6.068], [8.597, 5.654, 7.011], [3.987, 2.076, 7.294], [8.492, 9.428, 5.829], [9.479, 5.888, 10.879], [0.586, 5.211, 13.834], [3.936, 6.518, 9.403], [8.816, 3.452, 10.633], [5.31, 1.259, 6.926], [0.48, 10.253, 5.27], [3.735, 2.041, 9.902], [3.064, 2.584, 8.493], [1.259, 10.324, 9.772], [1.163, 8.012, 11.261], [2.675, 5.5, 9.128], [2.107, 6.736, 11.615], [9.0, 7.366, 14.343], [0.471, 5.05, 18.096], [3.349, 3.22, 16.269], [1.994, 10.193, 23.709], [0.215, 6.348, 21.844], [9.545, 9.182, 16.86], [3.836, 8.815, 21.271], [8.992, 10.193, 23.708], [9.055, 5.388, 17.514], [2.045, 7.752, 21.382], [3.744, 9.867, 25.522], [0.218, 8.889, 21.674], [3.797, 6.35, 21.875], [8.984, 9.116, 19.886], [1.99, 2.22, 23.508], [0.322, 5.021, 20.166], [3.808, 3.584, 21.609], [3.563, 4.892, 18.114], [5.493, 4.941, 23.708], [0.179, 3.545, 21.598], [8.994, 4.945, 23.711], [5.489, 7.711, 21.44], [2.002, 3.8, 19.936], [3.743, 2.174, 25.462], [0.242, 7.426, 25.473], [3.745, 0.806, 23.991], [9.026, 6.311, 19.871], [7.244, 7.425, 25.467], [1.994, 4.945, 23.706], [9.497, 8.832, 14.821], [7.229, 1.085, 21.916], [3.722, 1.085, 21.733], [5.433, 2.358, 21.346], [0.246, 4.615, 25.521], [8.848, 1.023, 20.024], [5.493, 8.72, 25.098], [0.242, 0.808, 23.992], [7.204, 5.047, 20.14], [7.242, 4.615, 25.523], [8.9, 3.888, 19.68], [0.242, 9.868, 25.521], [8.991, 2.221, 23.511], [5.39, 6.39, 19.851], [3.666, 5.033, 20.154], [7.053, 5.67, 18.093], [8.92, 4.09, 16.137], [8.94, 2.545, 21.358], [9.036, 7.65, 21.389], [8.992, 8.721, 25.099], [8.994, 7.472, 23.514], [3.745, 7.425, 25.47], [5.493, 3.469, 25.097], [5.491, 2.22, 23.512], [0.243, 2.175, 25.464], [2.025, 2.387, 21.371], [7.241, 9.866, 25.522], [7.729, 6.737, 15.168], [5.491, 7.468, 23.514], [1.758, 1.072, 19.81], [8.993, 3.47, 25.097], [1.992, 8.722, 25.102], [5.98, 1.508, 17.097], [7.235, 6.356, 21.777], [0.244, 6.06, 23.999], [5.494, 10.191, 23.706], [3.744, 6.058, 23.997], [7.244, 2.174, 25.469], [5.929, 7.588, 18.095], [7.244, 6.057, 23.996], [1.992, 7.472, 23.517], [1.993, 3.47, 25.094], [7.244, 0.808, 23.995], [3.743, 4.616, 25.522], [8.669, 0.606, 16.081], [6.256, 8.763, 19.732], [5.73, 0.799, 19.941], [1.032, 4.096, 14.91], [6.035, 8.186, 12.186], [6.069, 4.319, 15.72], [5.897, 10.212, 14.71], [3.125, 0.456, 17.553], [2.068, 4.423, 16.814], [1.723, 9.081, 19.784], [0.256, 10.268, 20.239], [2.45, 10.027, 12.259], [9.421, 7.31, 17.194], [5.095, 7.024, 16.204], [5.24, 5.639, 13.352], [9.902, 2.517, 15.096], [1.415, 0.848, 17.122], [1.198, 9.699, 14.164], [1.075, 9.223, 16.403], [3.681, 10.217, 19.594], [2.966, 8.054, 16.44], [7.316, 8.982, 21.877], [3.149, 8.981, 14.59], [7.194, 9.081, 17.213], [7.354, 10.278, 20.45], [7.18, 3.582, 21.593], [10.489, 10.097, 12.162], [6.027, 5.934, 15.006], [8.507, 7.396, 12.829], [0.23, 1.007, 21.806], [4.19, 8.49, 18.183], [5.118, 3.451, 17.404], [6.82, 10.691, 16.175], [4.551, 9.652, 12.991], [1.068, 1.006, 15.217], [2.014, 6.332, 20.014]]}, "notes_on_the_results": {"known_limit": "Where our DFT code holds a lanthanide's 4f shell in the core, it uses pslibrary's PAW files with an added f projector. That projector was set by agreement with VASP, so a repeat in VASP isn't wholly independent. "}, "run_times": ["melt and quench of 2 cells with the learned potential PET-MAD, 64 runs (180 atoms): 2,581 to 5,042 s each on 4 vCPUs (AMD EPYC, Intel Xeon).", "r²SCAN relaxation in our DFT code, 128 runs (180 atoms): 157 to 736 s each on 16 vCPUs (AMD EPYC, Intel Xeon).", "HSE06 single point in our DFT code, 4 runs (180 atoms): 952 to 1,019 s each on 16 vCPUs (AMD EPYC)."]}